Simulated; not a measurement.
{"fragment": "SiBr4", "formula": "SiBr4", "face": "ZrSi₂(021)", "about": "Part of a network of reactions for the thermal atomic layer deposition of ZrSi2 on itself. The slab was cut from the crystal at rev-vdW-DF2's lattice (a = 3.698, b = 14.789, c = 3.674 Å), and is 8.9 Å thick, with its lowest 56% of atoms held and Si outermost. In rev-vdW-DF2 it had the lowest surface energy, by only 2.8%, of 36 endings of 9 low-index faces that aren't polar, each in its smallest cell, at chemical potentials midway between those of the film's equilibria with its two neighbouring solids. In rev-vdW-DF2's tests of this slab with Cl, CO and an adatom, a finer k-mesh than the energies' moved an energy of adsorption by up to 0.02 eV (1.3%), a wider cell (where the site was the same) by 0.03 eV (2.3%), and more held layers by 0.10 eV (7.1%), where the percentages are of those energies' mean size. By rev-vdW-DF2's static energies this ending would take up more Si even at the film's Si-poor limit, so a lone fragment here binds to a face that would probably be partly covered.", "method": "Plane-wave PAW DFT. rev-vdW-DF2 made the structures and vibrations, from starts that learned potentials proposed, and r²SCAN+rVV10, optB88-vdW and RPBE are single points on those structures. optB88-vdW is close kin to rev-vdW-DF2, so their agreement shows little, and RPBE has no dispersion, so it binds large fragments too weakly. A star marks what is adsorbed. Each fragment is alone in its cell on a clean face, where a film that grows is crowded and rough. Energies are electronic, with no zero-point energy unless they say so. The slab is Zr18Si36, with its lowest 30 atoms held, in a cell of 0.92 nm² by 27.5 Å, with a dipole correction. Its k-mesh is 2×2 shifted for structures and 3×3 for energies, which are extrapolated from a Gaussian smearing of 0.2 eV. Each energy had a search for lower electronic states. rev-vdW-DF2's also tested for a magnet, and the other methods have spin only where it found one. Free molecules and solids were relaxed in rev-vdW-DF2 too, in cells and meshes of their own, and each method has one cutoff for them and the slab. Atoms count as bonded within 1.22 times the sum of their covalent radii plus 0.1 Å, and hollows of different stacking aren't told apart. Wavenumbers are with the slab held still, so by the reduced mass the stretch of a bond to one of its atoms is too low, by up to about half where that atom is much the lighter.", "search": "The learned potential PET-MAD relaxed 112 starts, which were made by bringing the free molecule down onto the face, so a form that lies behind a barrier isn't among them. It then tried 96 changes to the lowest. Another learned potential relaxed 144 more starts. DFT relaxed 5 of the proposed structures.", "known_errors": ["Against 9 binding energies of H, O and small molecules on Ru, Rh and Ir, derived from measurements, the mean absolute error was 0.33 eV (29% of the mean size) in rev-vdW-DF2, 0.49 (43%) in r²SCAN+rVV10, 0.33 (29%) in optB88-vdW and 0.29 (25%) in RPBE. In rev-vdW-DF2, all of them were too strong. RPBE's error is mostly that of NH₃ and two alkanes, which it binds too weakly or not at all. In rev-vdW-DF2, 7 differences between them of over 0.2 eV (0.61 on average) were 25% off, and 100% had the right sign. So rev-vdW-DF2 missed our pass mark (0.2 eV and 25%, with differences under 50% off and 85% right in sign). Trends between faces are barely tested. No measured case had a halogen, a precursor or a large ligand, or was on Mo or a compound.", "A random 75 early fragments were searched again, about three times as hard and from another seed. In rev-vdW-DF2 that found a state over 0.1 eV lower (3% of a mean formation energy) in 6 of them, by at most 0.8 eV. The larger ones among them had had about 50 to 65 starts on PET-MAD, where later ones have 112."], "adsorption_energy_eV": {"reaction": "SiBr4(g) → SiBr4*", "rev-vdW-DF2": -0.49, "r²SCAN+rVV10": -0.5, "optB88-vdW": -0.61, "RPBE": 0.37, "range": "0.98 eV, 199% of their mean size (0.12 eV without RPBE)", "signs": "differ, but only by RPBE's"}, "formation_energy_eV": {"reaction": "4 HBr(g) + SiH4(g) → SiBr4* + 4 H2(g)", "rev-vdW-DF2": -3.49, "r²SCAN+rVV10": -3.63, "optB88-vdW": -3.7, "RPBE": -2.27, "range": "1.43 eV, 44% of their mean size (0.21 eV without RPBE)", "signs": "agree"}, "desorption": {"about": "Whole, by detailed balance with an ideal gas, assuming that every collision sticks with no barrier, on 15 sites a nm². It may react sooner. The adsorbate's atoms vibrate harmonically on a rigid slab, with imaginary modes and those under 50 cm⁻¹ raised to that, which understates the entropy of what is loosely bound.", "°C": [200, 300, 400], "rev-vdW-DF2_zero_point_change_on_adsorbing_eV": 0.01, "free_energy_of_adsorption_at_10_Pa_eV": {"rev-vdW-DF2": [0.78, 1.03, 1.28], "r²SCAN+rVV10": [0.78, 1.03, 1.27], "optB88-vdW": [0.66, 0.91, 1.16]}, "log10_rate_constant_per_s": {"rev-vdW-DF2": [11.9, 12.7, 13.1], "r²SCAN+rVV10": [11.9, 12.6, 13.1], "optB88-vdW": [10.7, 11.6, 12.3], "range": [1.2, 1.1, 0.8]}, "unbound_at_this_structure_or_too_weakly_bound_for_a_rate_in": ["RPBE"]}, "in_rev-vdW-DF2": {"bonded": "no bond to the slab", "bonds_to_the_slab_Å": "none, and the nearest contact is 3.67 Å", "own_bonds_Å": {"Br1–Si2": 2.23, "Si2–Br3": 2.21, "Si2–Br4": 2.21, "Si2–Br5": 2.23}, "bader_charge_e": -0.06, "bader_charges_e": {"Br1": -0.64, "Si2": 2.46, "Br3": -0.62, "Br4": -0.63, "Br5": -0.64}, "work_function_eV": {"clean": 4.95, "with_it": 4.56}, "largest_move_of_a_slab_atom_Å": 0.05, "wavenumbers_cm-1": "8 13 22 23 28 34 83 84 123 123 126 222 439 451 470", "poses_and_their_eV_above_it_on_the_structures_mesh": [["no bond to the slab", 0.0], ["no bond to the slab", 0.02]], "structure_Å": "Br1 0.00 0.00 2.63; Si2 1.82 0.97 3.47; Br3 1.59 1.12 5.67; Br4 3.61 -0.23 2.98; Br5 2.03 3.02 2.63"}, "run_times": ["a search for a fragment's poses with the learned potential PET-MAD (59 atoms): 378 s on 16 vCPUs (Intel Xeon).", "relaxations with a learned potential, and not DFT (59 atoms): 9 s on one shared H100.", "rev-vdW-DF2 relaxation of a slab, 6 runs (54 to 59 atoms): 18 to 254 s each on 16 vCPUs (AMD EPYC, Intel Xeon).", "rev-vdW-DF2 single point on a slab, with a search for lower electronic states, 3 runs (54 to 59 atoms): 10 to 330 s each on 16 vCPUs (AMD EPYC, Intel Xeon).", "r²SCAN+rVV10 single point on a slab, with a search for lower electronic states, 2 runs (54 to 59 atoms): 78 to 227 s each on 16 vCPUs (AMD EPYC, Intel Xeon).", "optB88-vdW single point on a slab, with a search for lower electronic states, 2 runs (54 to 59 atoms): 44 to 75 s each on 16 vCPUs (Intel Xeon).", "RPBE single point on a slab, with a search for lower electronic states, 2 runs (54 to 59 atoms): 42 to 50 s each on 16 vCPUs (Intel Xeon).", "rev-vdW-DF2 force constants of an adsorbate by finite differences in the DFT code (59 atoms): 415 s on 16 vCPUs (Intel Xeon)."]}